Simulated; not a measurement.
{"material": "amorphous Si₆₅Zn₃₅ oxide", "family": "optical oxide films and glasses", "design": {"base": "Si", "second": "Zn", "second_percent": 35, "third": null, "third_percent": 0, "fourth": null, "fourth_percent": 0}, "nominal_atomic_percent": {"O": 62.26, "Si": 24.53, "Zn": 13.21}, "method": "One cell of this glass, which learned potentials quenched from the melt and DFT then relaxed. One cell's values scatter about the glass's. Springs kept the hot anions from pairing. So fast a quench leaves more disorder than a real glass has, and the composition may really crystallise or unmix. VASP then calculated the cells in r²SCAN+rVV10 at one k-point, without spin. A cell counts as relaxed if no force is over 0.15 eV/Å. A learned potential proposes how the ions follow a strain or a field, and directions in which it slides are pinned. That can leave one cell's modulus a fifth too high. The moduli are Voigt's averages, an upper bound. Neighbours are counted within 1.32 times the cation's usual distance to its three nearest anions, and their means are over the cations. The mean bond length averages each kind of bond's median. The formation energy is from the elements' crystals and molecules, whose runs had their own cutoff and k-meshes, with no correction. The electrons' responses are plain r²SCAN's. The spectrum is of independent electrons on a finer mesh, with the empty bands raised by HSE06's shift. Tauc's line is fitted where α is 30,000 to 200,000 per cm, and no gap is given where it ends well below the cells' lowest transitions. The index is at 633 nm, from ε∞ in a finite field, with that spectrum's dispersion.", "check_against_measurements": {"summary": "Against measurements on dense films and bulk glasses of oxides and oxynitrides, this method's mean error, and its root-mean-square error in a change, were: density 1% low and 5% (45 cases); Young's modulus 18% low and 21% (29 cases); index 1% high and 3% (34 cases); dielectric constant κ 3% low and 37% (76 cases); Tauc gap 13% low and 23% (31 cases, and 1 with no value). Over amorphous materials of all sorts, they were 1% high and 2% for 50 bond lengths, and 1% high and 13% for 53 coordination numbers. No formation energy or thermal conductivity was compared.", "properties": {"density": {"bar": "met", "least_change_taken_as_resolved": "12%"}, "Young's modulus": {"bar": "missed, with an error in a change of 21% (23% among films), against a bar of 11% and 64% for predicting no change", "least_change_taken_as_resolved": "26%"}, "refractive index": {"bar": "missed, with an error in a change of 4.1% among films, against a bar of 3.5% and 19% for predicting no change", "least_change_taken_as_resolved": "7%"}, "dielectric constant κ": {"bar": "missed, with an error in a change of 37% (45% among films), against a bar of 15% and 90% for predicting no change", "least_change_taken_as_resolved": "57%"}, "Tauc gap": {"bar": "missed, with an error in a change of 23%, against a bar of 9% and 39% for predicting no change", "least_change_taken_as_resolved": "26%"}, "mean bond length": {"bar": "missed, with an error in a change of 2.7% among films, against a bar of 2% and 22% for predicting no change", "least_change_taken_as_resolved": "4%"}, "mean coordination number": {"bar": "missed, with an error in a change of 13% (15% among films), against a bar of 10% and 69% for predicting no change", "least_change_taken_as_resolved": "17%"}}}, "atoms_in_the_cell": {"O": 61, "Si": 24, "Zn": 13}, "density_g_per_cm3": 3.097, "youngs_modulus_gpa": 71.114, "mean_coordination": 4.0, "mean_bond_length_angstrom": 1.746, "formation_energy_ev_per_atom": -2.576, "bulk_modulus_gpa": 45.668, "shear_modulus_gpa": 28.664, "failures": [], "structure_from_the_learned_potential": {"cubic_cell_side_angstrom": 11.109, "positions_angstrom": {"O": [[5.852, 8.843, 5.562], [4.346, 1.541, 1.314], [2.617, 5.221, 5.448], [6.78, 2.54, 1.191], [10.605, 10.368, 5.029], [0.212, 1.084, 7.034], [8.923, 2.184, 9.585], [3.061, 10.514, 6.702], [1.523, 7.38, 0.302], [1.783, 2.693, 0.615], [4.43, 4.602, 7.261], [9.94, 3.358, 7.101], [1.339, 9.843, 11.051], [4.055, 7.796, 4.168], [10.645, 6.004, 7.313], [5.73, 6.235, 5.769], [5.166, 4.618, 1.113], [7.572, 4.678, 2.307], [5.563, 1.057, 4.782], [8.787, 6.092, 5.336], [0.454, 5.034, 0.195], [9.216, 6.736, 1.933], [4.953, 3.18, 9.83], [6.748, 8.102, 8.025], [0.607, 0.616, 3.008], [5.334, 6.498, 10.362], [10.323, 2.893, 0.942], [1.452, 6.124, 9.086], [4.183, 7.052, 1.63], [0.65, 9.311, 8.335], [8.758, 0.499, 0.396], [10.706, 0.174, 9.8], [6.536, 7.212, 3.456], [2.436, 8.849, 2.26], [10.177, 1.854, 4.786], [8.645, 1.094, 6.664], [6.506, 10.622, 7.082], [6.673, 1.888, 8.185], [3.064, 5.3, 11.046], [8.473, 9.144, 6.214], [8.423, 9.242, 1.393], [9.044, 0.174, 3.019], [10.771, 7.898, 5.745], [3.993, 9.398, 9.013], [6.288, 3.577, 5.678], [2.072, 6.409, 3.16], [1.748, 3.794, 3.364], [10.957, 8.772, 1.821], [4.314, 0.965, 8.41], [5.975, 0.811, 10.474], [8.263, 10.89, 8.924], [3.775, 2.834, 5.44], [0.153, 5.482, 4.699], [8.007, 4.591, 10.365], [6.628, 0.021, 1.807], [0.443, 3.175, 9.529], [9.188, 8.55, 3.75], [5.4, 3.313, 3.337], [6.96, 4.87, 7.859], [2.01, 3.472, 7.341], [2.061, 0.19, 9.025]], "Si": [[5.922, 4.858, 6.616], [8.215, 10.814, 1.702], [1.602, 5.969, 10.674], [3.177, 4.021, 6.383], [5.578, 7.437, 4.674], [4.448, 5.958, 0.508], [0.855, 10.324, 9.607], [5.446, 1.755, 9.256], [1.64, 5.153, 4.125], [6.24, 3.834, 2.091], [5.268, 2.617, 4.812], [9.177, 0.653, 9.948], [9.465, 8.287, 2.18], [0.429, 3.393, 0.032], [10.039, 1.91, 6.409], [9.704, 8.982, 5.19], [5.829, 1.154, 0.963], [1.287, 8.739, 1.121], [3.189, 7.515, 2.838], [10.399, 0.529, 3.865], [3.464, 10.699, 8.302], [6.955, 9.045, 6.785], [10.303, 6.255, 5.733], [7.551, 0.6, 7.706]], "Zn": [[8.028, 6.05, 3.632], [0.447, 4.479, 8.03], [1.029, 10.524, 6.54], [3.634, 2.999, 0.29], [1.364, 1.956, 8.362], [6.166, 4.801, 9.643], [4.774, 10.766, 5.67], [8.511, 3.753, 8.38], [8.558, 2.933, 0.286], [5.28, 8.046, 9.174], [0.489, 7.456, 8.115], [1.264, 2.263, 2.482], [8.55, 5.584, 0.699]]}}, "structure_relaxed_by_dft": {"cubic_cell_side_angstrom": 11.026, "positions_angstrom": {"O": [[5.85, 8.772, 5.472], [4.142, 1.564, 1.345], [2.619, 5.167, 5.442], [6.621, 2.473, 1.209], [10.537, 10.3, 4.937], [0.173, 1.065, 6.974], [8.926, 2.063, 9.452], [3.044, 10.462, 6.591], [1.635, 7.381, 0.273], [1.636, 2.669, 0.614], [4.434, 4.542, 7.248], [9.87, 3.37, 7.014], [1.497, 9.838, 10.988], [3.992, 7.732, 4.195], [10.553, 5.997, 7.3], [5.684, 6.172, 5.732], [5.303, 4.719, 1.153], [7.674, 4.454, 2.412], [5.558, 1.035, 4.667], [8.705, 6.104, 5.304], [0.478, 5.094, 0.205], [9.177, 6.617, 1.901], [4.897, 3.226, 9.805], [6.713, 8.042, 7.956], [0.517, 0.587, 2.847], [5.271, 6.516, 10.271], [10.018, 3.219, 0.913], [1.579, 6.063, 9.003], [4.123, 7.081, 1.636], [0.738, 9.226, 8.27], [8.603, 0.482, 0.396], [10.606, 0.023, 9.802], [6.448, 7.09, 3.38], [2.335, 8.81, 2.352], [10.091, 1.855, 4.703], [8.548, 1.099, 6.59], [6.427, 10.559, 7.005], [6.625, 1.903, 8.18], [3.096, 5.217, 0.038], [8.439, 9.1, 6.146], [8.261, 9.125, 1.365], [8.871, 0.165, 2.999], [10.742, 7.84, 5.663], [3.981, 9.416, 8.929], [6.278, 3.521, 5.661], [2.032, 6.331, 3.145], [1.78, 3.719, 3.365], [10.812, 8.721, 1.617], [4.246, 1.071, 8.266], [5.777, 0.804, 10.413], [8.153, 10.73, 8.836], [3.762, 2.769, 5.439], [0.146, 5.373, 4.712], [8.026, 4.503, 10.29], [6.44, 10.994, 1.791], [0.351, 3.217, 9.468], [9.149, 8.479, 3.665], [5.309, 3.353, 3.333], [6.964, 4.868, 7.818], [2.008, 3.425, 7.331], [2.039, 0.248, 8.932]], "Si": [[5.921, 4.813, 6.592], [8.033, 10.689, 1.696], [1.686, 5.954, 10.597], [3.184, 3.964, 6.38], [5.532, 7.354, 4.628], [4.48, 5.974, 0.552], [0.919, 10.229, 9.548], [5.352, 1.805, 9.192], [1.638, 5.081, 4.128], [6.248, 3.814, 2.131], [5.247, 2.591, 4.779], [9.093, 0.535, 9.862], [9.365, 8.177, 2.089], [0.334, 3.457, 0.044], [9.939, 1.914, 6.33], [9.652, 8.905, 5.109], [5.621, 1.127, 0.99], [1.301, 8.717, 1.107], [3.128, 7.472, 2.863], [10.268, 0.527, 3.779], [3.44, 10.695, 8.185], [6.923, 8.987, 6.718], [10.224, 6.214, 5.709], [7.469, 0.615, 7.653]], "Zn": [[7.991, 5.988, 3.573], [0.469, 4.469, 7.931], [1.035, 10.457, 6.426], [3.504, 3.045, 0.252], [1.258, 1.961, 8.332], [6.214, 4.865, 9.624], [4.776, 10.659, 5.569], [8.535, 3.786, 8.396], [8.288, 2.719, 0.17], [5.255, 8.066, 9.115], [0.574, 7.391, 8.061], [1.408, 2.161, 2.504], [8.994, 5.07, 0.879]]}}, "run_times": ["melt and quench on the learned potential PET-MAD-S 1.6 (with VASP's single points, to correct its pressure), 6 runs (98 to 101 atoms): 3,765 to 8,318 s each on 4 vCPUs (AMD EPYC, Intel Xeon).", "r²SCAN+rVV10 relaxation in VASP, 6 runs (98 to 101 atoms): 689 to 4,106 s each on 16 vCPUs (AMD EPYC, Intel Xeon).", "r²SCAN response to a field in VASP, 4 runs (98 to 101 atoms): 1,002 to 2,077 s each on 16 vCPUs (AMD EPYC, Intel Xeon).", "r²SCAN+rVV10 force constants in VASP, 4 runs (98 to 101 atoms): 1,300 to 1,923 s each on 16 vCPUs (AMD EPYC).", "r²SCAN+rVV10 elastic constants in VASP, 6 runs (98 to 101 atoms): 1,594 to 3,095 s each on 16 vCPUs (AMD EPYC, Intel Xeon).", "HSE06 levels in VASP, 4 runs (98 to 101 atoms): 125 to 231 s each on 16 vCPUs (AMD EPYC, Intel Xeon).", "r²SCAN optical spectrum in VASP, 4 runs (98 to 101 atoms): 393 to 773 s each on 16 vCPUs (AMD EPYC, Intel Xeon).", "r²SCAN response to a field in VASP (again, by damped steps, as the Born charges had missed their sum rule), 2 runs (98 atoms): 1,152 to 1,429 s each on 16 vCPUs (Intel Xeon)."]}